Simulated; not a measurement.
{"formula": "La2RhCu3Sb4", "space_group": "P-4m2", "property": "optical response and colour of a metal", "method": {"name": "r²SCAN", "program": "dft", "known_error": "In our tests on 21 metals, its reflectance near 633 nm missed the measured one by 4 percentage points in the median, but by 19 to 28 in copper, TiN and AuAl₂, and in an earlier test by 38 in VN."}, "notes": ["The spectrum is that of independent particles, without local fields or spin–orbit coupling. The free electrons' damping isn't calculated, but taken as 0.1 eV. The transitions between bands are smeared by 0.1 eV, and their lifetimes, which would smooth peaks and dips, are left out.", "A reflectance is a flat surface's at normal incidence, and the colour is that of its mirror reflection in daylight. They and ε are means over polarisations. The film is free-standing and has that mean ε, and the sunlight is AM1.5G. The sphere is far smaller than the wavelength, and a value for a range is a mean over photon energy.", "r²SCAN puts the filled d bands of Cu too high, so any transitions from them begin too low, in a true metal by some tenths of an eV. r²SCAN misplaces the f levels of La, so the transitions from or to them are unreliable.", "The lowest plasmon is taken as the first energy at which ε₁ rises through zero with an ε₂ under 2, or under 5 if that zero is sharp. The strongest peak of energy loss can lie far higher. Over 8 eV ε₁ often grazes zero, so the plasmon can be many eV wide, and another zero could have counted. Its energy hasn't been tested against measurement."], "values": {"unscreened_plasma_energy_of_free_electrons_eV": 3.92, "least_unscreened_plasma_energy_over_polarisations_eV": 2.63, "polarisation_of_plasmon_and_onset": "across c", "lowest_plasmon_eV": 14.2, "interband_onset_eV": null, "reflectance_percent": {"450 nm": 48, "550 nm": 51, "633 nm": 54, "650 nm": 55}, "permittivity_at_633_nm": {"ε1": -1.8, "ε2": 17}, "interband_ε2": {"0.5 eV": 66, "0.75 eV": 40, "1 eV": 25, "1.25 eV": 22, "1.5 eV": 20, "2 eV": 16, "3 eV": 12, "5 eV": 8.0}, "plasmonic_quality_−ε1/ε2_at_633_nm": 0.11, "colour_CIELAB": {"L*": 77, "a*": 1, "b*": 3, "C*": 3}, "sunlight_absorbed_by_an_opaque_piece_percent": 43, "daylight_through_a_10_nm_film_percent": 28, "width_of_hyperbolic_range_eV": 0.0, "absorption_of_a_small_sphere_in_water_um2_per_um3": {"400 to 700 nm": 17, "700 to 1350 nm": 5.7}, "mean_interband_ε2_from_800_to_2500_nm": 32}, "structure": {"cell": {"a": 4.61, "c": 10.303}, "sites": [["La", "2g", 0, 0.5, 0.234], ["Rh", "1a", 0, 0, 0], ["Cu", "1b", 0.5, 0.5, 0], ["Cu", "2g", 0, 0.5, 0.6281], ["Sb", "1c", 0.5, 0.5, 0.5], ["Sb", "1d", 0, 0, 0.5], ["Sb", "2g", 0, 0.5, 0.8739]], "relaxed_in": "r²SCAN", "starting_structure": "a calculated one from the Alexandria database"}, "ground_state": {"method": "r²SCAN", "program": "dft", "energy_above_hull_meV_per_atom": 116, "magnetic_order": "none"}, "notes_on_the_results": {"notes": ["The free electrons' plasma energy is 3.92 eV (4.4 across c and 2.6 along c). The plasmon is given for light polarised across c, where the crystal conducts best. With the transitions between bands, the lowest plasmon lies at 14.20 eV, where that polarisation's ε₁ rises through zero and ε₂, with the free electrons' part, is 0.73.", "For light polarised across c, the ε₂ of the transitions between bands is already over 1 at 0.3 eV, the lowest energy that is looked at, so no onset is given. A clear window, in which it stays under 1 just above the plasmon, is looked for only where the plasmon lies under 5 eV.", "At 633 nm, by axis, ε is −5.4 + 17i across c and 5.5 + 17i along c. Depending on the polarisation, it reflects 58% across c and 47% along c, a contrast of 11 points.", "The absorption of a small sphere of it in water has no strong, clear peak between 0.5 and 5 eV, but rises to 60 μm² per μm³ by 5 eV. The sphere's plasmon needs ε₁ near −3.5 and a small ε₂.", "From 1.06 eV to 3.82 eV, ε₁ is negative for one polarisation and positive for another, and that is the widest of several such stretches. But to count as hyperbolic it has to be larger in size than ε₂ in both, and no such range is 0.05 eV wide. Within that stretch it comes nearest at 1.15 eV, where ε is −12 + 27i across c and 5.5 + 11i along c."]}, "run_times": {"this_property": ["r²SCAN single point with independent-particle optics (10 atoms, 294 k-points, 147-point k-mesh for the optics, 172 bands, k·p interpolation between the k-points): 71 s on 4 vCPUs (AMD EPYC)."]}}